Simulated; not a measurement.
{"property": "segregation of a dopant, solute or vacancy to a planar fault", "host": "Cu", "host_structure": "fcc", "fault": "extrinsic stacking fault on (1 1 1)", "guest": "Ti on a site of Cu", "series": ["Guests on sites of Cu at the extrinsic stacking fault on (1 1 1) in fcc Cu"], "definition": "A segregation energy is that of the cell with the guest at a site, less that with it at the reference, 12.4 Å from the fault's middle. A negative one means that the fault binds the guest.", "method": "r²SCAN, with plane waves and PAW, in a fixed periodic cell of 156 sites, in which the faults lie 27 Å apart and the guest 8.8 Å from its images. The learned potential PET-MAD, which knows no charge, relaxed 15 starts, with the guest or its neighbours pushed off each site. r²SCAN relaxed every atom, from each ideal site, keeping each start's symmetry. The plane waves faded out smoothly about a cutoff of 450 eV, with Gaussian smearing of 0.2 eV, and energies are taken to zero width. It was relaxed on 4×4×1 k-points, and its energy is on 7×7×2. The DFT code's search for lower electronic states ran on each final structure, on the coarser mesh, and included magnetic ones. PBEsol and RPBE repeated the main sites as single points on r²SCAN's structures, at 360 and 360 eV. The structures were scaled by 0.997 for PBEsol and 1.027 for RPBE, which brings the pure host to that functional's own volume. There is no spin–orbit coupling, and no vibration or temperature. Neighbours are listed out to 3.08 Å, or to 1.22 times the nearest one's distance if that is more.", "known_errors": "No segregation energy has been checked directly. The changes that they imply in an intrinsic fault's energy missed their check against four measured alloys of Cu and Ag, with 5 to 10% of solute: all fell, as measured, but the median error was 75% (8 mJ/m²), and the three of Cu fell too far. Wider or longer cells, or denser k-meshes, moved the energies of ten substitutional solutes in nonmagnetic elemental metals by 0.005 eV (5%) on average, and at most by 0.02. Larger cells weren't tried in compounds. A search with three times the starts and no symmetry changed one of 13 cases drawn at random, none of them an interstitial, by over 0.01 eV. That was Ni in TiN, by 0.06, which can leave its site in several directions. A metal's expansion is an estimate, corrected by the finer mesh's stress and a guessed stiffness, and can differ by 0.05 Å from its relaxed structure's.", "segregation_energy_on_the_site_nearest_the_fault's_middle_eV": {"r2SCAN": -0.033, "PBEsol": -0.03, "RPBE": -0.024}, "agreement": "The methods agree on the sign. They span 0.009, or 31% of their mean size.", "sites": [{"height_ang": 0.0, "segregation_energy_eV": {"r2SCAN": -0.033, "PBEsol": -0.03, "RPBE": -0.024}, "r2SCAN": {"without_the_guest": {"stacking": "cubic", "neighbours_ang": "12 Cu at 2.529", "bader_charge_e": 0.0}, "neighbours_ang": "6 Cu at 2.564, 6 Cu at 2.577", "move_off_the_site_ang": 0.0, "bader_charge_e": 1.39, "segregation_on_the_coarser_mesh_eV": -0.003}}, {"height_ang": -2.07, "segregation_energy_eV": {"r2SCAN": 0.014, "PBEsol": 0.013, "RPBE": 0.013}, "r2SCAN": {"without_the_guest": {"stacking": "hexagonal", "neighbours_ang": "12 Cu at 2.530", "bader_charge_e": 0.0}, "neighbours_ang": "6 Cu at 2.565, 6 Cu at 2.582", "move_off_the_site_ang": 0.0, "bader_charge_e": 1.39, "segregation_on_the_coarser_mesh_eV": 0.057}}, {"height_ang": -4.14, "segregation_energy_eV": {"r2SCAN": -0.024}, "r2SCAN": {"without_the_guest": {"stacking": "cubic", "neighbours_ang": "9 Cu at 2.528, 3 Cu at 2.532", "bader_charge_e": 0.0}, "neighbours_ang": "6 Cu at 2.564, 3 Cu at 2.572, 3 Cu at 2.580", "move_off_the_site_ang": 0.01, "bader_charge_e": 1.39, "segregation_on_the_coarser_mesh_eV": -0.008}}, {"height_ang": -10.33, "segregation_energy_eV": {"r2SCAN": -0.002}, "r2SCAN": {"without_the_guest": {"stacking": "cubic", "neighbours_ang": "12 Cu at 2.528", "bader_charge_e": 0.0}, "neighbours_ang": "6 Cu at 2.564, 6 Cu at 2.575", "move_off_the_site_ang": 0.0, "bader_charge_e": 1.38, "segregation_on_the_coarser_mesh_eV": -0.003}}, {"height_ang": -12.39, "role": "the reference", "stands_at_eV": 0.0, "r2SCAN": {"without_the_guest": {"stacking": "cubic", "neighbours_ang": "12 Cu at 2.528", "bader_charge_e": 0.0}, "neighbours_ang": "6 Cu at 2.564, 6 Cu at 2.575", "move_off_the_site_ang": 0.0, "bader_charge_e": 1.38}}], "change_in_the_fault's_energy_for_each_percent_of_those_sites_mJ_per_m2": {"about": "It's an estimate for dilute guests spread at random, with no segregation. One part sums the energies on the 5 atomic planes of Cu nearest the fault, and is uncertain by about 0.7, from the reference alone. The other is from the fault's own stress, as each per cent changes the lattice by +0.152%, taken as alike along all axes.", "r2SCAN": -1.1, "its_parts": {"from_the_sites": -1.6, "from_the_lattice": 0.5}}, "relaxation_volume_at_the_reference_from_the_cell's_pressure_r2SCAN_ang3": 5.2, "clean_fault_r2SCAN": {"energy_mJ_per_m2": 52.7, "expansion_along_the_normal_ang": 0.01, "volume_for_each_site_ang3": 11.43}, "perfect_crystal_r2SCAN": {"space_group": "Fm-3m (225)", "unstrained_cell_to_which_the_indices_refer": {"a_ang": 3.576, "b_ang": 3.576, "c_ang": 3.576, "alpha": 90.0, "beta": 90.0, "gamma": 90.0}, "bulk_modulus_at_fixed_shape_and_sites_GPa": 162}, "structures_r2SCAN": {"about": "The atoms are those nearest the guest, in Å from it, with z along the fault's normal.", "cell_ang": [[7.585, -4.379, 0.0], [0.0, 8.759, 0.0], [0.0, 0.0, 26.848]], "at_a_height_of_0.0_ang": ["Ti 0.000 0.000 0.000", "Cu 1.282 2.221 0.000", "Cu 2.564 0.000 0.000", "Cu -1.282 -2.221 0.000", "Cu 1.282 -2.221 0.000", "Cu -2.564 0.000 0.000", "Cu -1.282 2.221 0.000", "Cu -1.287 -0.743 -2.105", "Cu 0.000 1.486 -2.105", "Cu -1.287 0.743 2.105", "Cu 1.287 -0.743 -2.105", "Cu 0.000 -1.486 2.105", "Cu 1.287 0.743 2.105", "Cu -2.516 -1.453 2.075", "Cu 2.516 1.453 -2.075", "Cu 2.516 -1.453 2.075", "Cu 0.000 -2.905 -2.075", "Cu 0.000 2.905 2.075", "Cu -2.516 1.453 -2.075", "Cu 0.000 0.000 -4.149", "Cu 0.000 0.000 4.149", "Cu 3.793 2.190 0.000", "Cu 0.000 4.379 0.000", "Cu 3.793 -2.190 0.000", "Cu -1.263 3.661 -2.076", "Cu -2.539 2.925 2.076", "Cu 2.539 -2.925 -2.076", "Cu 1.263 -3.661 2.076"], "at_the_reference": ["Ti 0.000 0.000 0.000", "Cu 1.282 2.220 0.000", "Cu 2.564 0.000 0.000", "Cu -1.282 -2.220 0.000", "Cu 1.282 -2.220 0.000", "Cu -2.564 0.000 0.000", "Cu -1.282 2.220 0.000", "Cu 1.284 0.742 -2.105", "Cu -1.285 -0.742 2.105", "Cu 1.285 -0.742 2.105", "Cu 0.000 -1.483 -2.105", "Cu 0.000 1.483 2.105", "Cu -1.284 0.742 -2.105", "Cu 2.518 1.454 2.067", "Cu 0.000 -2.908 2.067", "Cu -2.518 1.454 2.067", "Cu -2.518 -1.454 -2.067", "Cu 2.518 -1.454 -2.067", "Cu 0.000 2.908 -2.067", "Cu 3.792 2.190 0.000", "Cu 0.000 -4.379 0.000", "Cu -3.792 2.190 0.000", "Cu 2.539 -2.924 2.074", "Cu 1.263 -3.661 -2.074", "Cu -1.263 3.661 2.074", "Cu -2.539 2.924 -2.074", "Cu 1.264 0.730 4.149", "Cu 0.000 -1.459 4.149", "Cu -1.264 0.730 4.149", "Cu -1.264 -0.730 -4.150"]}, "run_times": ["r²SCAN relaxation of the perfect crystal, in the DFT code (1 atoms): 12 s on 8 vCPUs (AMD EPYC).", "r²SCAN relaxation of a fault, with single points of it and of the perfect crystal, in the DFT code (13 atoms): 270 s on 16 vCPUs (AMD EPYC).", "a search of a guest's sites and forms on the learned potential PET-MAD (156 atoms): 55 s on 16 vCPUs (Intel Xeon).", "r²SCAN runs of the wide cell without a guest, in the DFT code, 2 runs (156 atoms): 205 to 492 s each on 16 vCPUs (Intel Xeon).", "r²SCAN relaxation and single point of a guest at one site, in the DFT code, 5 runs (156 atoms): 1,618 to 7,419 s each on 16 vCPUs (AMD EPYC, AMD EPYC 9755, Intel Xeon, Intel Xeon Platinum 8488C).", "PBEsol search for the perfect crystal's volume, in the DFT code (1 atoms): 4 s on 8 vCPUs (AMD EPYC).", "PBEsol single points on r²SCAN's structures, in the DFT code, 3 runs (156 atoms): 506 to 1,128 s each on 16 vCPUs (Intel Xeon, Intel Xeon 6975P-C).", "RPBE search for the perfect crystal's volume, in the DFT code (1 atoms): 6 s on 8 vCPUs (AMD EPYC).", "RPBE single points on r²SCAN's structures, in the DFT code, 3 runs (156 atoms): 771 to 2,377 s each on 16 vCPUs (AMD EPYC 9755, Intel Xeon)."]}